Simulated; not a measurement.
{"formula": "SrTi(AsO4)2", "space_group": "C2/m", "property": "electric field gradients and quadrupole couplings", "method": {"name": "r²SCAN", "program": "dft", "known_error": "In our tests on 74 crystals, 83 quadrupole couplings of various elements lay typically 10% from the measured ones, and within 25% four times in five, though small ones can be far off."}, "notes": ["The gradients are for atoms at rest. Vzz is the tensor's principal value of largest size. A coupling is the size of eQVzz/h, for the isotope's tabulated quadrupole moment Q (Stone, IAEA, INDC(NDS)-0833, 2021). A site's number counts its element's sites in the structure's order.", "The remaining notes are on the crystal's structure and ground state.", "The gap in r²SCAN is typically 20 to 30% too narrow, by our tests."], "structure": {"cell": {"a": 8.223, "b": 5.46, "c": 7.42, "beta": 93.28}, "sites": [["Sr", "2a", 0, 0, 0], ["Ti", "2c", 0, 0, 0.5], ["As", "4i", 0.3685, 0, 0.7166], ["O", "4i", 0.2293, 0, 0.5412], ["O", "4i", 0.3012, 0, 0.9222], ["O", "8j", 0.0136, 0.2463, 0.3058]], "relaxed_in": "r²SCAN", "starting_structure": "a calculated one, made by putting other elements into a structure from the Materials Project or the Crystallography Open Database and relaxing it with the learned potential PET-OMat"}, "values": {"sites": {"Sr": {"Vzz_1e21_V_per_m2": -7.7, "asymmetry": 0.49, "isotope": "87Sr", "quadrupole_coupling_size_MHz": 56.8, "highest_NQR_line_MHz": 9.28}, "Ti": {"Vzz_1e21_V_per_m2": -4.7, "asymmetry": 0.14, "isotope": "49Ti", "quadrupole_coupling_size_MHz": 28.1, "highest_NQR_line_MHz": 6.0}, "As": {"Vzz_1e21_V_per_m2": -7.31, "asymmetry": 0.15, "Vzz_axis": "towards a neighbouring O", "isotope": "75As", "quadrupole_coupling_size_MHz": 55.0, "highest_NQR_line_MHz": 27.6}, "O1": {"Vzz_1e21_V_per_m2": 12.7, "asymmetry": 0.16, "isotope": "17O", "quadrupole_coupling_size_MHz": 7.84, "highest_NQR_line_MHz": 2.34}, "O2": {"Vzz_1e21_V_per_m2": 13.6, "asymmetry": 0.08, "isotope": "17O", "quadrupole_coupling_size_MHz": 8.41, "highest_NQR_line_MHz": 2.52}, "O3": {"Vzz_1e21_V_per_m2": 12.0, "asymmetry": 0.21, "isotope": "17O", "quadrupole_coupling_size_MHz": 7.44, "highest_NQR_line_MHz": 2.21}}}, "ground_state": {"method": "r²SCAN", "program": "dft", "energy_above_hull_meV_per_atom": 14, "magnetic_order": "none"}, "notes_on_the_results": {"notes": ["By Löwdin's projections, As's p orbital along the axis of Vzz holds 0.66 electrons, and the two across it 0.66 each on average. These counts move charge from anions to cations, so they compare only between sites with like neighbours, and to about 0.03 electron. In our tests an imbalance of under 0.2 electron followed the gradient poorly."]}, "run_times": {"this_property": ["r²SCAN single point with electric field gradients (12 atoms, 240 k-points): 14 s on 4 vCPUs (AMD EPYC).", "r²SCAN single point (12 atoms, 240 k-points): 21 s on 4 vCPUs (AMD EPYC).", "Together these used 2.3 vCPU-minutes."]}}